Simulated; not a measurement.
{"formula": "Cu3Si", "space_group": "Pmmm", "property": "Bader charges", "method": {"name": "r²SCAN, with Bader's analysis of the density", "program": "our DFT code", "known_error": "In our tests on over 100 crystals, our DFT code's and VASP's mean charges of an element differed by 0.01 e in the median, and by about 0.3 e at most, in perchlorates, where our DFT code's match a calculation with all the electrons."}, "notes": ["A Bader charge is not an oxidation state: in a salt it's usually smaller, and in an alloy it also counts how the atoms share the space.", "Our own script averages the atoms' charges, and gives any maximum of the density on a bond between two like atoms of a non-metal or metalloid to those atoms.", "Electrons between the atoms, as in an electride, count as an atom's unless the density has a maximum there."], "caution": "The crystal's structure or ground state is in some doubt; see the notes after the results.", "structure": {"cell": {"a": 2.615, "b": 3.599, "c": 4.999}, "sites": [["Cu", "1a", 0, 0, 0], ["Cu", "2t", 0.5, 0.5, 0.2511], ["Si", "1c", 0, 0, 0.5]], "relaxed_in": "r²SCAN", "starting_structure": "a calculated one from the Alexandria database"}, "values": {"mean_charges_e": {"Cu": -0.01, "Si": 0.02}, "mean_basin_volumes_Å3": {"Cu": 11.3, "Si": 13.2}}, "ground_state": {"method": "r²SCAN", "program": "our DFT code", "energy_above_hull_meV_per_atom": 93, "magnetic_order": "none"}, "notes_on_the_results": {"notes": ["The remaining notes are on the crystal's structure and ground state.", "Another structure of this formula, one built by analogy in space group Pmmn, lies 81 meV per atom below the crystal."]}, "run_times": {"this_property": ["Our DFT code, r²SCAN single point with Bader charges (4 atoms, 4,480 k-points): 32 s on 4 vCPUs (AMD EPYC)."]}}